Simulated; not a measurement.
{"formula": "PbCuF6", "space_group": "P-1", "property": "band gap", "method": {"name": "HSE06, without phonons or spin–orbit coupling", "program": "dft", "known_error": "In our tests on 44 magnetic insulators of 3d metals, HSE06 missed the measured gap, mostly an edge of absorption, by 0.7 eV on average, and was usually too wide."}, "notes": ["The least direct gap is taken within one spin.", "Spin–orbit coupling, which is left out, may narrow this gap.", "In our tests on 186 insulators with lead, it took 0.3 eV off the gap in the median, and up to 1.4.", "Excitations within a partly filled d shell can absorb light far below this gap.", "HSE06 with spin–orbit coupling isn't set up here for magnets.", "The remaining notes are on the crystal's structure and ground state.", "r²SCAN can choose the wrong magnetic order, or give one to a crystal that really has none."], "values": {"band_gap_eV": 2.79, "gap_type": "between opposite spins", "valence_top_at": "Γ", "conduction_bottom_at": "Γ", "least_direct_gap_eV": 2.84, "least_direct_gap_at": "Γ", "band_gap_with_spin_orbit_eV": null, "sizes_of_the_largest_moments_within_atomic_spheres_μB": {"Cu": 0.84}}, "structure": {"cell": {"a": 5.091, "b": 5.122, "c": 5.525, "alpha": 63.42, "beta": 89.66, "gamma": 62.35}, "sites": [["Pb", "1a", 0, 0, 0], ["Cu", "1f", 0.5, 0, 0.5], ["F", "2i", 0.1018, 0.5106, 0.2438], ["F", "2i", 0.2616, 0.8552, 0.7353], ["F", "2i", 0.3988, 0.8702, 0.2558]], "relaxed_in": "r²SCAN", "starting_structure": "a calculated one from the Materials Project"}, "ground_state": {"method": "r²SCAN", "program": "dft", "energy_above_hull_meV_per_atom": 0, "band_gap_eV": 0.64, "band_gap_with_spin_orbit_eV": 0.64, "magnetic_order": "ferromagnetic"}, "notes_on_the_results": {"notes": ["The valence top is in the minority spin, and the conduction bottom in the other."]}, "run_times": {"this_property": ["HSE06 single point with band energies (8 atoms, 4×4×4 k-mesh, bands at 1 k-point, spin-polarised): 19 s on 16 vCPUs (AMD EPYC)."]}}